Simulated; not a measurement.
{"formula": "KNiNpSe3", "space_group": "P2_1/m", "property": "relaxed structure and formation energy", "method": {"name": "r²SCAN+rVV10", "program": "dft", "known_error": "On compounds of Pa to Cm in our tests, with or without rVV10, it missed over 50 measured formation enthalpies by 0.07 to 0.08 eV per atom and 147 volumes by 2.2% on average."}, "notes": ["A learned potential took the relaxation's first steps, and DFT finished it. No distortion of lower symmetry was looked for, except any that an order of spins or orbitals brings, so the crystal may be unstable against one.", "The values with spin–orbit coupling rest on a further run, with no atom moved and the spins started along c. All the others leave it out. With Pa to Cm we haven't tested the coupling's effect on the formation energy against measurement, and it can differ much between functionals and between programs.", "The hull is built from a list of measured and predicted phases of these elements, in the same method. Most of those were relaxed by a learned potential and then loosely by DFT, which in a few left the potential's cell as it was.", "In our tests the cohesive energies of 22 transition metals missed by 0.4 eV per atom on average, and a compound carries its elements' errors in proportion.", "In our tests the cohesive energies of Th to Cm missed by up to 1 eV per atom.", "The states at the Fermi level are averaged over about 0.1 eV.", "A label such as Se1 counts that element's sites, in the structure's order.", "The formation energy is relative to bcc K, ferromagnetic fcc Ni, α-Np and trigonal Se.", "Our list of phases has no other structure of this formula, so none was compared.", "A partly filled 5f shell has several states in r²SCAN, and a calculation can end in one that is up to 0.1 eV per atom above the lowest, with another gap and another ranking of the magnetic orders.", "The moments on neptunium are the spins alone, without the orbital moment, which opposes the spin and is usually as large or larger. The real moments on neptunium, and their order, may be quite different, or they may vanish.", "Neptunium has no stable isotope, so this crystal is radioactive.", "Without a U, r²SCAN+rVV10 can turn an insulating sulfide or selenide with moments into a metal, as r²SCAN did GaV₄S₈ in our tests, though most such metals had no gap in HSE06 either.", "r²SCAN+rVV10 can give a metal moments that are too large, or that the real one lacks, and can choose the wrong order."], "caution": "Some of these results are doubtful; see the notes after them.", "values": {"formation_energy_eV_per_atom": -1.281, "energy_above_hull_meV_per_atom": 43, "cohesive_energy_eV_per_atom": 4.42, "band_gap_eV": 0.0, "states_at_fermi_level_per_eV_per_atom": 0.26, "unenhanced_sommerfeld_coefficient_mJ_per_K2_per_mol_of_atoms": 0.62, "density_g_per_cm3": 5.77, "volume_Å3_per_atom": 27.4, "magnetic_order": "antiferromagnetic", "kind_of_order_is_decided_in_this_method": false, "net_moment_μB_per_formula_unit": 0.0, "formation_energy_with_spin_orbit_eV_per_atom": -1.263, "band_gap_with_spin_orbit_eV": 0.0, "states_at_fermi_level_with_spin_orbit_per_eV_per_atom": 0.3, "dimensions_of_bonding": 3, "is_polar": false, "nearest_neighbours_Å": {"Ni–Se": 2.38, "Np–Se": 2.85, "K–Se": 3.29}, "neighbours": {"K": "7 Se (2 at 3.29, 2 at 3.33 and 3 at 3.38 Å)", "Ni": "4 Se (1 at 2.38, 1 at 2.41 and 2 at 2.43 Å) and 2 Ni at 2.73 Å [NiSe₄ tetrahedron, angles 104 to 114°]", "Np": "6 Se (3 at 2.85, 2 at 2.89 and 1 at 2.91 Å) [NpSe₆ octahedron, angles 87 to 95°]", "Se1": "1 Ni at 2.41 Å, 2 Np at 2.85 Å and 3 K (2 at 3.33 and 1 at 3.38 Å)", "Se2": "3 Np (2 at 2.89 and 1 at 2.91 Å) and 2 K at 3.29 Å", "Se3": "3 Ni (1 at 2.38 and 2 at 2.43 Å), 1 Np at 2.85 Å and 2 K at 3.38 Å"}, "shortest_distances_of_other_pairs_Å": {"Ni–Np": 3.43, "K–Ni": 3.7}, "lowest_mixture_of_other_formulas": [{"formula": "KNpSe2", "space_group": "R-3m", "share_of_atoms": 0.667, "formation_energy_eV_per_atom": -1.807, "structure_is_from": "Alexandria"}, {"formula": "NiSe", "space_group": "P6_3/mmc", "share_of_atoms": 0.333, "formation_energy_eV_per_atom": -0.36, "structure_is_from": "the Materials Project"}], "energy_above_that_mixture_meV_per_atom": 43}, "structure": {"cell": {"a": 9.065, "b": 4.076, "c": 9.271, "beta": 106.31}, "sites": [["K", "2e", 0.1909, 0.25, 0.2315], ["Ni", "2e", 0.0788, 0.25, 0.5855], ["Np", "2e", 0.6738, 0.25, 0.1604], ["Se", "2e", 0.1114, 0.25, 0.853], ["Se", "2e", 0.5501, 0.25, 0.8345], ["Se", "2e", 0.8076, 0.25, 0.4772]], "relaxed_in": "r²SCAN+rVV10", "before_relaxation": {"source": "a calculated one from the Alexandria database", "space_group": "P2_1/m", "cell": {"a": 9.129, "b": 4.049, "c": 9.46, "beta": 109.02}, "sites": [["K", "2e", 0.2011, 0.25, 0.2404], ["Ni", "2e", 0.0807, 0.25, 0.5876], ["Np", "2e", 0.6815, 0.25, 0.1612], ["Se", "2e", 0.1136, 0.25, 0.8543], ["Se", "2e", 0.541, 0.25, 0.8408], ["Se", "2e", 0.8054, 0.25, 0.4705]]}}, "notes_on_the_results": {"notes": ["Through its 4 Se, Ni shares edges with 2 Ni and 2 Np, and corners with 2 Ni (Ni–Se–Ni 114°) and 1 Np. Through its 6 Se, Np shares edges with 2 Ni and 4 Np, and a corner with 1 Ni. That count leaves out K.", "The magnetic order is undecided, since the lowest states are too close to rank with confidence.", "It has no gap, as the valence and conduction bands overlap, by at least 0.55 eV. r²SCAN puts the filled 5f levels of neptunium too high and the empty ones too low, which can close a gap.", "With spin–orbit coupling it has no gap, as the valence and conduction bands overlap by at least 0.50 eV. Without it there is none, as they overlap by at least 0.55 eV. The two overlaps come from different k-points, so a change in them needn't all be the coupling's."]}, "run_times": {"relaxation_and_ground_state": ["The learned potential PET-OMat, first guess at the structure, which DFT may not use (12 atoms): 7 s on 4 vCPUs (AMD EPYC).", "r²SCAN+rVV10 single point (12 atoms, 36 k-points, spin-polarised): 8.9 min on 4 vCPUs (Intel Xeon).", "r²SCAN+rVV10 single point, 33 runs (spin-polarised): from 21 s (12 atoms, 100 k-points, light settings) to 14 min (24 atoms, 60 k-points, light settings) on 16 vCPUs, summing to 98 min.", "r²SCAN+rVV10 single point (12 atoms, 294 k-points, spin-polarised): 5.9 min on 32 vCPUs (Intel Xeon).", "r²SCAN+rVV10 relaxation, 5 runs (spin-polarised): from 5.3 min (12 atoms, 112 k-points, 7 steps) to 14 min (12 atoms, 294 k-points, 5 steps) on 16 vCPUs, summing to 49 min.", "r²SCAN+rVV10 single point with band energies, 3 runs (24 atoms, 144 k-points, spin-polarised): from 3.3 min (bands at 17 k-points) to 5.0 min (bands at 119 k-points) on 16 vCPUs (AMD EPYC), summing to 12 min.", "r²SCAN+rVV10 single point with density of states (24 atoms, 36 k-points, 288-point k-mesh for the density of states, spin-polarised): 3.7 min on 16 vCPUs (AMD EPYC).", "r²SCAN+rVV10+SOC single point with density of states (24 atoms, 36 k-points, 288-point k-mesh for the density of states): 60 min on 16 vCPUs (Intel Xeon).", "r²SCAN+rVV10+SOC single point with band energies (24 atoms, 36 k-points, bands at 14 k-points): 49 min on 16 vCPUs (Intel Xeon).", "Together these used 76 vCPU-hours."]}}